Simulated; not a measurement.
{"formula": "LaFeO3", "space_group": "Pnma", "property": "relaxed structure and ground state", "method": {"name": "r²SCAN", "program": "ABINIT 10.8.3", "in_general": "The crystal is relaxed with density functional theory in ABINIT, a plane-wave PAW code, using r²SCAN, a meta-GGA functional, with spin. DFT starts from a learned potential's guess (PET-MAD or PET-OMat) where that lies near the starting structure, and from the starting structure too where the guess goes far. A few collinear magnetic orders are tried wherever a moment survives, and the relaxation keeps the starting symmetry unless such an order lowers it. All this is at 0 K, for perfectly ordered crystals, without zero-point energy, spin–orbit coupling, a Hubbard U or long-range dispersion forces. ABINIT's PAW files are the JTH set, which was made with PBE.", "caveats": ["With this program's PAW files, the formation energies of some oxides, nitrides and fluorides lay 0.04 to 0.07 eV per atom from another program's in tests."]}, "structure": {"cell": {"a": 5.581, "b": 7.861, "c": 5.553}, "sites": [["La", "4c", 0.0324, 0.25, 0.4932], ["Fe", "4a", 0, 0, 0], ["O", "4c", 0.4851, 0.25, 0.5742], ["O", "8d", 0.216, 0.5396, 0.7168]], "relaxed_in": "r²SCAN", "starting_structure": "a measured one from the Crystallography Open Database", "before_relaxation": {"space_group": "Pnma", "cell": {"a": 5.565, "b": 7.852, "c": 5.555}, "sites": [["La", "4c", 0.0289, 0.25, 0.4933], ["Fe", "4a", 0, 0, 0], ["O", "4c", 0.486, 0.25, 0.5741], ["O", "8d", 0.2173, 0.5394, 0.7182]]}}, "values": {"volume_Å3_per_atom": 12.18, "density_g_per_cm3": 6.62, "formation_energy_eV_per_atom": -2.772, "band_gap_eV": 1.73, "least_direct_gap_eV": 1.73, "magnetic_order": "antiferromagnetic", "net_spin_moment_μB_per_formula_unit": 0.0, "largest_atomic_spin_moment_μB": 3.79}, "measured": ["Measured at 275 K: a = 5.565 Å, b = 7.852 Å and c = 5.555 Å (Dixon et al., Journal of Solid State Chemistry, 2015; COD 1561805). The relaxed volume is 0.4% larger. In the measured cell, the relaxed fractional coordinates put every atom within 0.02 Å of its measured place."], "notes_on_the_results": {"notes": ["Relaxed LaFeO₃: space group Pnma, 20 atoms in the primitive cell, 12.18 Å³ per atom, 6.62 g/cm³", "Neighbours: La has 10 O at 2.42 to 3.16 Å [2 more O at 3.30 Å]. Fe has 6 O at 2.01 Å [FeO₆ octahedron]. O1 has 2 Fe at 2.01 Å (156° apart) and 4 La (2 at 2.42 to 2.57 and 2 at 3.09 to 3.16 Å). O2 has 2 Fe at 2.01 Å (157° apart) and 3 La (1 at 2.45, 1 at 2.66 and 1 at 2.79 Å). The shortest La–Fe distance is 3.27 Å, La–La 3.88 Å and Fe–Fe 3.93 Å.", "Formation energy: −2.772 eV per atom, from double hcp La (space group P6_3/mmc), ferromagnetic bcc Fe (space group Im-3m) and O₂ molecules.", "Magnetism: antiferromagnetic, with no net moment. Spins are opposed in all of the Fe–Fe pairs at 3.93 Å and in none at 5.56 Å. The spins form alternating (110) layers, 2.3 Å apart. The pairs that O bridges at over 140° are Fe–O–Fe at 3.93 Å (156 to 157°), all opposed. The moments within atomic spheres, whose radii are about 0.4 of each atom's shortest bond and so grow with it, are Fe ±3.79 μB.", "This is the lowest state found from 18 collinear starts. On the structure relaxed from parallel spins, rougher runs with fewer k-points give the states these energies in meV per Fe, by the share of Fe–Fe pairs that are opposed: this order (all at 3.95 Å, none at 5.57 Å and none at 5.59 Å), −302; 5/6 at 3.95 Å, none at 5.57 Å and half at 5.59 Å, −261; 2/3 at 3.95 Å, none at 5.57 Å and half at 5.59 Å, −217; 2/3 at 3.95 Å, none at 5.57 Å and all at 5.59 Å, −216; parallel, 0. With each relaxed and with the full k-points, this state lies 313 meV per Fe below parallel spins. The list leaves out further states, from −216 up. In the list, the state at 0 is a metal.", "Band gap (r²SCAN): 1.73 eV, direct, at the zone-boundary point k = (0, 0.5, 0.5). Here k is in the reciprocal axes of the conventional cell."]}, "run_times": {"this_calculation": ["ABINIT, r²SCAN single point, 23 runs: from 9.0 min (20 atoms, 24 k-points, spin-polarised, light settings) to 3.4 h (20 atoms, 72 k-points, spin-polarised, light settings) on 16 vCPUs, summing to 20 h.", "The learned potential PET-OMat, finite-difference Hessian to precondition DFT's relaxation, 2 runs (20 atoms): 11 to 14 s each on 4 vCPUs.", "ABINIT, r²SCAN relaxation, 2 runs (20 atoms, spin-polarised, 3 steps): 20 min (24 k-points) and 29 min (90 k-points) on 16 vCPUs (Intel Xeon).", "ABINIT, r²SCAN single point with band energies (20 atoms, 90 k-points, bands at 188 k-points, spin-polarised): 58 min on 16 vCPUs (AMD EPYC).", "Together these used 345 vCPU-hours."]}}